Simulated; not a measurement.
{"formula": "Hg2GeO4", "space_group": "Fddd", "property": "band gap", "method": {"name": "HSE06, without phonons or spin–orbit coupling, but for the values that name the coupling", "program": "dft", "known_error": "In our tests on 31 oxides and halides of Zn, Cd, Ga, In, Ge, Sn or Sb, HSE06's gap was nearly always narrower than the measured one, by 0.55 eV on average."}, "notes": ["HSE06's band edges were sought on its k-mesh, at points where the ground state's bands lie at or near their edges, and where its own levels pointed to a narrower gap. So a place that symmetry doesn't fix is usually taken from those bands, and is only rough.", "The change that spin–orbit coupling makes to the gap is from HSE06 made self-consistent with it.", "Coordinates of k are in the reciprocal axes of the conventional cell."], "values": {"band_gap_eV": 2.48, "gap_type": "indirect", "valence_top_at": "near k = (0.72, 0, 0)", "conduction_bottom_at": "Γ", "least_direct_gap_eV": 2.55, "least_direct_gap_at": "Γ", "band_gap_with_spin_orbit_eV": 2.47, "least_direct_gap_with_spin_orbit_eV": 2.56}, "structure": {"origin_choice": 2, "cell": {"a": 6.686, "b": 10.81, "c": 11.49}, "sites": [["Hg", "16f", 0.125, 0.4481, 0.125], ["Ge", "8a", 0.125, 0.125, 0.125], ["O", "32h", 0.0191, 0.272, 0.4589]], "relaxed_in": "r²SCAN", "starting_structure": "a measured one from the Crystallography Open Database"}, "ground_state": {"method": "r²SCAN", "program": "dft", "energy_above_hull_meV_per_atom": 2, "band_gap_eV": 1.58, "band_gap_with_spin_orbit_eV": 1.56, "magnetic_order": "none"}, "run_times": {"this_property": ["HSE06 single point with band energies, 2 runs (14 atoms): 22 s (3×3×3 k-mesh, bands at 2 k-points) and 28 s (45 k-points, bands at 6 k-points) on 16 vCPUs (AMD EPYC).", "HSE06+SOC single point with band energies (14 atoms, 3×3×3 k-mesh, bands at 2 k-points): 2.5 min on 16 vCPUs (AMD EPYC).", "Together these used 53 vCPU-minutes."]}}